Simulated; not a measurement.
{"formula": "Pd4In3Ga", "space_group": "P4/mmm", "property": "optical response and colour of a metal", "method": {"name": "r²SCAN", "program": "dft", "known_error": "In our tests on 21 metals, its reflectance near 633 nm missed the measured one by 4 percentage points in the median, but by 19 to 28 in copper, TiN and AuAl₂, and in an earlier test by 38 in VN."}, "notes": ["The spectrum is that of independent particles, without local fields or spin–orbit coupling. The free electrons' damping isn't calculated, but taken as 0.1 eV. The transitions between bands are smeared by 0.1 eV, and their lifetimes, which would smooth peaks and dips, are left out.", "A reflectance is a flat surface's at normal incidence, and the colour is that of its mirror reflection in daylight. They and ε are means over polarisations. The film is free-standing and has that mean ε, and the sunlight is AM1.5G. The sphere is far smaller than the wavelength, and a value for a range is a mean over photon energy.", "The lowest plasmon is taken as the first energy at which ε₁ rises through zero with an ε₂ under 2, or under 5 if that zero is sharp. The strongest peak of energy loss can lie far higher. Over 8 eV ε₁ often grazes zero, so the plasmon can be many eV wide, and another zero could have counted. Its energy hasn't been tested against measurement."], "structure": {"cell": {"a": 3.174, "c": 13.274}, "sites": [["Pd", "2g", 0, 0, 0.1285], ["Pd", "2g", 0, 0, 0.3918], ["In", "1c", 0.5, 0.5, 0], ["In", "2h", 0.5, 0.5, 0.2584], ["Ga", "1d", 0.5, 0.5, 0.5]], "relaxed_in": "r²SCAN", "starting_structure": "a calculated one from the Alexandria database"}, "values": {"unscreened_plasma_energy_of_free_electrons_eV": 7.32, "least_unscreened_plasma_energy_over_polarisations_eV": 6.7, "polarisation_of_plasmon_and_onset": "across c", "lowest_plasmon_eV": 12.14, "interband_onset_eV": null, "reflectance_percent": {"450 nm": 43, "550 nm": 47, "633 nm": 53, "650 nm": 57}, "permittivity_at_633_nm": {"ε1": -4.3, "ε2": 7.5}, "interband_ε2": {"0.5 eV": 26, "0.75 eV": 7.6, "1 eV": 10, "1.25 eV": 6.6, "1.5 eV": 5.1, "2 eV": 7.3, "3 eV": 8.7, "5 eV": 7.3}, "plasmonic_quality_−ε1/ε2_at_633_nm": 0.57, "colour_CIELAB": {"L*": 75, "a*": 2, "b*": 5, "C*": 5}, "sunlight_absorbed_by_an_opaque_piece_percent": 30, "daylight_through_a_10_nm_film_percent": 43, "width_of_hyperbolic_range_eV": 0.0, "absorption_of_a_small_sphere_in_water_um2_per_um3": {"400 to 700 nm": 28, "700 to 1350 nm": 4.2}, "mean_interband_ε2_from_800_to_2500_nm": 9.0}, "ground_state": {"method": "r²SCAN", "program": "dft", "energy_above_hull_meV_per_atom": 37, "magnetic_order": "none"}, "notes_on_the_results": {"notes": ["The free electrons' plasma energy is 7.32 eV (7.6 across c and 6.7 along c). The plasmon is given for light polarised across c, where the crystal conducts best. That polarisation's ε₁ first rises through zero at 3.56 eV, but with an ε₂ of 7.3 that is too damped to count as a plasmon. The lowest zero that is sharp, or has little loss, is the plasmon at 12.14 eV.", "Up to 8 eV, the mean ε₂ of the transitions between bands has local peaks of 9.0 at 2.8 eV and 8.4 at 5.6 eV. For light polarised across c, the ε₂ of the transitions between bands is already over 1 at 0.3 eV, the lowest energy that is looked at, so no onset is given. A clear window, in which it stays under 1 just above the plasmon, is looked for only where the plasmon lies under 5 eV.", "At 633 nm, depending on the polarisation, it reflects 52% across c and 55% along c, a contrast of 3 points.", "The absorption of a small sphere of it in water has no strong, clear peak between 0.5 and 5 eV. The sphere's plasmon needs ε₁ near −3.5 and a small ε₂.", "From 3.57 eV to 3.76 eV, ε₁ is negative for one polarisation and positive for another, and that is the widest of several such stretches. But to count as hyperbolic it has to be larger in size than ε₂ in both, and no such range is 0.05 eV wide. Within that stretch it comes nearest at 3.66 eV, where ε is 0.23 + 6.9i across c and −0.23 + 6.8i along c.", "The remaining notes are on the crystal's structure and ground state.", "Another structure of this formula, one from OQMD in space group R3, lies 17 meV per atom below the crystal."]}, "run_times": {"this_property": ["r²SCAN single point with independent-particle optics (8 atoms, 484 k-points, 242-point k-mesh for the optics, 125 bands, k·p interpolation between the k-points): 1.9 min on 4 vCPUs (Intel Xeon)."]}}